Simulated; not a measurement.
{"formula": "FeSi", "space_group": "P2_13", "property": "a calculation that gave no result", "of": {"calculation": "a slab", "settings": {"faces": 3, "most_electrons": 2100, "hybrid_electrons": 1200, "states": true, "thickness": 12, "hybrid": false}, "face": "(1 1 0)", "cut": "2 of 2"}, "method": {"name": "a slab, for the crystal as relaxed in r²SCAN", "program": "dft"}, "notes": ["The remaining notes are on the crystal's structure and ground state.", "r²SCAN can give a metal moments that are too large, or that the real one lacks, and can choose the wrong order."], "caution": "The crystal's structure or ground state is in some doubt; see the notes after the results.", "structure": {"cell": {"a": 4.445}, "sites": [["Fe", "4a", 0.1109, 0.1109, 0.1109], ["Si", "4a", 0.4052, 0.4052, 0.4052]], "relaxed_in": "r²SCAN", "starting_structure": "a calculated one from the Materials Project"}, "ground_state": {"method": "r²SCAN", "program": "dft", "energy_above_hull_meV_per_atom": 0, "magnetic_order": "antiferromagnetic", "kind_of_order_is_decided_in_this_method": false}, "notes_on_the_results": {"notes": ["The slab of (1 1 0) gave no values. A run needed more time or memory than it was given.", "The remaining notes are on the crystal's structure and ground state.", "The magnetic order is undecided, since the lowest states are too close to rank with confidence.", "In its magnetic order, a distortion strains the crystal by up to 1.5% and shifts atoms by up to 0.05 Å, which is averaged out in the structure that is given."]}, "run_times": {"this_calculation": ["The learned potential PET-OMat, first guess at the structure, which DFT may not use (16 atoms): 8 s on 4 vCPUs (AMD EPYC).", "The learned potential PET-OMat, screening and relaxations of candidate slabs, 3 runs (at most 96 atoms): from 37 s (1 face) to 1.7 min (7 faces) on 16 vCPUs, summing to 3.2 min.", "r²SCAN relaxation in a fixed cell, 4 runs (spin-polarised, cell with vacuum): from 30 min (32 atoms, 81 k-points, 5 steps) to 82 min (64 atoms, 30 k-points, 10 steps) on 16 vCPUs, summing to 4.1 h.", "r²SCAN single point, 6 runs (spin-polarised): from 1.8 min (16 atoms, 1,352 k-points) to 64 min (64 atoms, 45 k-points, cell with vacuum) on 16 vCPUs, summing to 2.4 h.", "r²SCAN single point (64 atoms, 63 k-points, spin-polarised, cell with vacuum): 20 min on 32 vCPUs (AMD EPYC).", "r²SCAN relaxation in a fixed cell, with its SCF unconverged, 2 runs (64 atoms, 30 k-points, spin-polarised, cell with vacuum): 1.8 h (4 steps) and 5.4 h (5 steps) on 16 vCPUs (AMD EPYC).", "r²SCAN relaxation in a fixed cell, out of memory (64 atoms, 30 k-points, spin-polarised, cell with vacuum): 5 s on 32 vCPUs (AMD EPYC).", "Together these used 230 vCPU-hours."]}}